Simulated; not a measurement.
{"formula": "MoOF3", "space_group": "Cm", "property": "refractive index and optical absorption", "method": {"name": "r²SCAN+U+rVV10 by independent particles, moved to HSE06's gap, without excitons, local fields, phonons or spin–orbit coupling", "program": "dft", "known_error": "We have no test on magnets, and in our tests on 54 other crystals with direct gaps over 1.2 eV, it missed the refractive index measured below the gap by 3% on average."}, "notes": ["Those differ slightly, which adds to the error of any difference between the runs, and can by itself fail a check.", "In a magnet one shift for all transitions is crude, and those within an ion's own shell, which colour many such crystals, are missing. Local fields would lower the index and the absorption most for light polarised perpendicular to its layers. In our tests on four layered semiconductors, that index less the one within the layers was 0.2 to 0.6 too high, so a large birefringence may be half the real one, and a small one many times too small or of the wrong sign.", "The onsets share the error of HSE06's gap. In our one test on a magnet of a 4d or 5d metal HSE06's gap was about 2 eV wider than the measured one, and in 44 magnetic insulators of 3d metals it missed by 0.7 eV on average.", "The remaining notes are on the crystal's structure and ground state.", "r²SCAN+U+rVV10 can choose the wrong magnetic order, or give one to a crystal that really has none.", "With a U, an order of the d orbitals can distort a crystal far more than it really does."], "caution": "The crystal's structure or ground state is in some doubt; see the notes after the results.", "values": {"refractive_index_at_long_wavelengths": 2.12, "electronic_permittivity": 4.55, "refractive_index_at_589_nm": 2.53, "refractive_index_at_589_nm_by_polarisation": {"along b": 1.97, "at 28° from a": 2.28, "at 28° from c": 3.29}, "birefringence_at_long_wavelengths": 0.477, "birefringence_at_589_nm": 1.324, "abbe_number": null, "onset_of_direct_absorption_at_1_per_μm_eV": 1.99, "onset_above_band_gap_eV": 0.36, "onset_of_direct_absorption_at_10_per_μm_eV": 2.33, "direct_absorption_at_589_nm_per_μm": 9.2, "efficiency_of_an_ideal_solar_cell_0.5_μm_thick_by_direct_absorption_percent": 19.7}, "structure": {"cell": {"a": 5.554, "b": 8.031, "c": 5.56, "beta": 90.1}, "sites": [["Mo", "2a", 0, 0, 0], ["Mo", "2a", 0.4527, 0, 0.501], ["O", "2a", 0.1994, 0, 0.2407], ["O", "2a", 0.2005, 0, 0.7599], ["F", "2a", 0.7046, 0, 0.2515], ["F", "2a", 0.7093, 0, 0.7652], ["F", "4b", 0.4223, 0.2769, 0.0099], ["F", "4b", 0.4543, 0.2342, 0.5099]], "relaxed_in": "r²SCAN+U+rVV10 (U = 2.7 eV on Mo)", "starting_structure": "a calculated one from the Alexandria database"}, "ground_state": {"method": "r²SCAN+U+rVV10", "program": "dft", "energy_above_hull_meV_per_atom": 2, "magnetic_order": "antiferromagnetic"}, "notes_on_the_results": {"notes": ["Every transition is moved up by 0.26 eV, which makes the least direct gap 1.70 eV, as in HSE06. The band gap in HSE06 is 1.63 eV, and without phonons nothing is absorbed between the two.", "The transition across r²SCAN+U+rVV10's least direct gap is forbidden or nearly so: its Kane energy 2|p|²/m is under 0.01 eV. The first transition at that point whose mean Kane energy is 1 eV or more lies 1.05 eV higher.", "Some polarisation reaches 1 per μm at 1.79 eV, but from 3.67 to 4.37 eV none does, and only at 4.46 eV do they all. The first polarisation lies at 44° from c and the last at 15° from a, 39° apart. In between, the strongest absorption falls back to 0.06 per μm, at 4.04 eV.", "Up to 9 eV, the mean ε₂, smoothed, has peaks of 2.9 at 2.4 eV, 5.6 at 2.8 eV, 4.4 at 5.3 eV and 3.7 at 6.0 eV.", "Light of 589 nm lies above the direct gap, so the index there is the real part of a complex one, which we haven't tested and which can change fast with the wavelength. The mean index doesn't rise from 656 nm to 486, where it is 2.42 and 2.32, so it has no Abbe number.", "The mean indices, the absorption, its onsets and the efficiency are from n and k averaged over the three principal polarisations, whose permittivities are the eigenvalues of the complex tensor. The electronic permittivity is the mean of those eigenvalues in the static limit, and so needn't be the mean index squared. At 589 nm the three polarisations have indices of 1.97, 2.32 and 3.29, and coefficients 4πk/λ of 0.15, 0.56 and 27 per μm. The principal polarisations aren't all linear here, so their indices differ from those of linear ones, which give the birefringence. The onsets that are given for single polarisations are for linear ones, which needn't be these. Where the polarisations differ much, a real film or powder can be far from their mean, depending on its grains' size and orientation.", "Sunlight (AM1.5G) offers 24.5 mA/cm² above the band gap of 1.63 eV, of which a film 500 nm thick on a mirror, with no reflection at its front, absorbs 16.2 by direct transitions. With only the radiative loss of a perfect absorber with that gap, a film's efficiency would be 19.7%.", "The remaining notes are on the crystal's structure and ground state.", "The crystal's relaxation began in space group Cmcm with 10 atoms in the primitive cell, and didn't keep that symmetry.", "The gap in r²SCAN+U+rVV10 may be too narrow, but a U on Mo or W can also open a gap in a crystal that is really a metal."]}, "run_times": {"this_property": ["HSE06 single point with band energies (20 atoms, 40 k-points, bands at 6 k-points, spin-polarised): 95 s on 16 vCPUs (AMD EPYC).", "PBEsol+U single point, 2 runs (20 atoms, 12 k-points, spin-polarised): 11 to 13 s each on 4 vCPUs (AMD EPYC).", "PBEsol+U search for the lowest filling of the orbitals (20 atoms, 12 k-points, spin-polarised, light settings): 46 s on 4 vCPUs (AMD EPYC).", "HSE06 single point with band energies (20 atoms, 40 k-points, bands at 6 k-points, spin-polarised): 7.0 min on 16 vCPUs (AMD EPYC).", "r²SCAN+U+rVV10 single point with independent-particle optics, 2 runs (20 atoms, 168 k-points, spin-polarised): 75 s (1 k-point for the optics, 46 empty bands) and 21 min (76 empty bands) on 16 vCPUs (AMD EPYC).", "Together these used 8.3 vCPU-hours."]}}